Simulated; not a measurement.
{"formula": "PbNi2F6", "space_group": "P-31m", "property": "altermagnetism and spin splitting", "method": {"name": "r²SCAN+U (U = 2.4 eV on Ni)", "program": "dft", "known_error": "Its classing of a given order agreed with a second analysis for all 137 antiferromagnets in our tests, so it is as sure as the calculated order and structure."}, "notes": ["These values belong to the calculated collinear order, which may well not be the real one, and another order would have others.", "The values leave out spin–orbit coupling.", "The remaining notes are on the crystal's structure and ground state.", "In our tests on five chlorides and bromides, the gap in r²SCAN with a U was up to 1.5 eV too narrow. We have tested no fluoride, whose gap may be several eV too narrow.", "With spin–orbit coupling a gap in r²SCAN+U is usually too narrow, so it needn't be nearer the real one than the gap without.", "r²SCAN+U can choose the wrong magnetic order, or give one to a crystal that really has none."], "caution": "The crystal's structure or ground state is in some doubt; see the notes after the results.", "values": {"is_altermagnet": false, "largest_spin_moment_within_a_sphere_μB": 1.75}, "structure": {"cell": {"a": 5.276, "c": 5.284}, "sites": [["Pb", "1a", 0, 0, 0], ["Ni", "2d", "1/3", "2/3", 0.5], ["F", "6k", 0.3665, 0, 0.2907]], "relaxed_in": "r²SCAN+U (U = 2.4 eV on Ni)", "starting_structure": "a calculated one from the Alexandria database"}, "ground_state": {"method": "r²SCAN+U", "program": "dft", "energy_above_hull_meV_per_atom": 16, "magnetic_order": "antiferromagnetic", "kind_of_order_is_decided_in_this_method": false}, "notes_on_the_results": {"notes": ["In the calculated order, spins are parallel out to 3.05 Å, and opposed in 1/4 of the Ni–Ni pairs at 5.28 Å and in 2/3 at 6.10 Å. The real crystal's pattern can be another.", "It isn't an altermagnet, since a translation takes one spin's atoms to the other's, which makes the two spins' bands the same at every k-point. None of the orders that were searched is one.", "The remaining notes are on the crystal's structure and ground state.", "The magnetic order is undecided, since the lowest states are too close to rank with confidence.", "The gap depends on the order: in r²SCAN+U and on the same k-points, another state, with a net moment of 4.0 μB per formula unit, has a gap that is 0.18 eV narrower."]}}